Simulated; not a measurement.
{"formula": "C6H6BrClKNO3S", "space_group": "P2_1/c", "property": "refractive index and optical absorption", "method": {"name": "r²SCAN+rVV10 by independent particles, moved to HSE06's gap, without excitons, local fields, phonons or spin–orbit coupling", "program": "dft", "known_error": "In our tests on 54 crystals with direct gaps over 1.2 eV, it missed the refractive index measured below the gap by 3% on average, while Abbe numbers were about a quarter too high, and absorption near the edge was often only half the measured."}, "notes": ["Local fields would lower the index and the absorption most for light polarised perpendicular to its layers. In our tests on four layered semiconductors, that index less the one within the layers was 0.2 to 0.6 too high, so a large birefringence may be half the real one, and a small one many times too small or of the wrong sign.", "The remaining notes are on the crystal's structure and ground state.", "The gap in r²SCAN+rVV10 is typically 20 to 30% too narrow, by our tests."], "values": {"refractive_index_at_long_wavelengths": 1.77, "electronic_permittivity": 3.12, "refractive_index_at_589_nm": 1.81, "refractive_index_at_589_nm_by_polarisation": {"nearly perpendicular to the ab plane": 1.75, "along b": 1.77, "at 3° from a": 1.89}, "birefringence_at_long_wavelengths": 0.124, "birefringence_at_589_nm": 0.14, "abbe_number": 27, "onset_of_direct_absorption_at_1_per_μm_eV": 4.32, "onset_above_band_gap_eV": 0.13, "onset_of_direct_absorption_at_10_per_μm_eV": 4.9, "direct_absorption_at_589_nm_per_μm": 0, "efficiency_of_an_ideal_solar_cell_0.5_μm_thick_by_direct_absorption_percent": 0.0}, "structure": {"cell": {"a": 15.489, "b": 9.92, "c": 6.65, "beta": 99.96}, "sites": [["K", "4e", 0.0591, 0.1147, 0.3779], ["C", "4e", 0.266, 0.0569, 0.8823], ["C", "4e", 0.3067, 0.1819, 0.8936], ["C", "4e", 0.3065, 0.5566, 0.3174], ["C", "4e", 0.3896, 0.1944, 0.8419], ["C", "4e", 0.3889, 0.5448, 0.264], ["C", "4e", 0.4298, 0.0807, 0.779], ["O", "4e", 0.0511, 0.7021, 0.8617], ["O", "4e", 0.099, 0.0047, 0.7673], ["O", "4e", 0.1441, 0.1667, 0.047], ["N", "4e", 0.1617, 0.5897, 0.5932], ["H", "4e", 0.0782, 0.6645, 0.7521], ["H", "4e", 0.0971, 0.7416, 0.4381], ["H", "4e", 0.2743, 0.2694, 0.9427], ["H", "4e", 0.2747, 0.6542, 0.3124], ["H", "4e", 0.4221, 0.2086, 0.3504], ["H", "4e", 0.4219, 0.6324, 0.2168], ["S", "4e", 0.1609, 0.0392, 0.951], ["Br", "4e", 0.2452, 0.5649, 0.8394], ["Cl", "4e", 0.4651, 0.5938, 0.7767]], "relaxed_in": "r²SCAN+rVV10", "starting_structure": "a measured one from the Crystallography Open Database"}, "ground_state": {"method": "r²SCAN+rVV10", "program": "dft", "energy_above_hull_meV_per_atom": 347, "magnetic_order": "none"}, "notes_on_the_results": {"notes": ["Every transition is moved up by 1.03 eV, which makes the least direct gap 4.25 eV, as in HSE06. The band gap in HSE06 is 4.19 eV, and without phonons nothing is absorbed between the two.", "The transition across r²SCAN+rVV10's least direct gap, at Γ, is weak: its Kane energy 2|p|²/m is 0.04 eV, as a mean over polarisations. That is summed over the 4 transitions within about 0.03 eV of the lowest. The first transition at that point whose mean Kane energy is 1 eV or more lies 0.69 eV higher.", "Some polarisation reaches 1 per μm at 4.26 eV, and at 4.48 eV all of them do, a spread of 0.22 eV. The first polarisation lies at 16° from a and the last along b, 90° apart.", "Up to 11 eV, the mean ε₂, smoothed by 0.1 eV, has peaks of 0.27 at 4.5 eV, 4.1 at 5.8 eV, 1.7 at 8.2 eV and 1.9 at 9.0 eV.", "The onsets share the error of HSE06's gap. In our tests on crystals other than halides to which it gave 4 to 6 eV, HSE06 missed 14 measured band gaps by 0.4 eV on average, nearly always too narrow, and 28 edges of absorption by as much, either way."]}, "run_times": {"this_property": ["HSE06 single point with band energies (80 atoms, 6 k-points, bands at 6 k-points): 43 s on 32 vCPUs (AMD EPYC).", "r²SCAN+rVV10 single point with independent-particle optics (80 atoms, 24 k-points, 12-point k-mesh for the optics, 386 bands, k·p interpolation between the k-points): 85 s on 16 vCPUs (AMD EPYC).", "r²SCAN+rVV10 single point with independent-particle optics (80 atoms, 24 k-points, 1 k-point for the optics, 120 empty bands): 50 s on 16 vCPUs (AMD EPYC).", "Together these used 59 vCPU-minutes."]}}